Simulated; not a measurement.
{"formula": "Zn2(AsO4)(OH)", "space_group": "P-1", "property": "lattice thermal conductivity", "of": {"temperature_K": 600}, "method": {"name": "the phonons' Boltzmann equation with three-phonon, four-phonon and isotope scattering, and wave-like tunnelling between branches, on forces from r²SCAN", "program": "The DFT code, phono3py 4.13 and FourPhonon 1.3, with our own scripts for the force constants", "known_error": "In our tests near 300 K, some in PBEsol, crystals that were too anharmonic for this method or had imaginary modes came out at 0.3 to 4 times the measured value."}, "notes": ["An element's sites are numbered in the order in which the structure lists them.", "Wavevectors q are in the reciprocal axes of the conventional cell.", "The remaining notes are on the crystal's structure and ground state.", "The gap in r²SCAN is typically 20 to 30% too narrow, by our tests."], "caution": "Some of these results are doubtful; see the notes after them.", "values": {"conductivity_W_per_m_K": null}, "structure": {"cell": {"a": 5.623, "b": 5.815, "c": 6.728, "alpha": 76.57, "beta": 75.97, "gamma": 87.93}, "sites": [["Zn", "2i", 0.0217, 0.2339, 0.3127], ["Zn", "2i", 0.3929, 0.7499, 0.9996], ["H", "2i", 0.4261, 0.4046, 0.3121], ["As", "2i", 0.1687, 0.2539, 0.7748], ["O", "2i", 0.045, 0.7523, 0.996], ["O", "2i", 0.0553, 0.1115, 0.6242], ["O", "2i", 0.2384, 0.5349, 0.6414], ["O", "2i", 0.3526, 0.3906, 0.1983], ["O", "2i", 0.4231, 0.1171, 0.8332]], "relaxed_in": "r²SCAN", "starting_structure": "a measured one from the Crystallography Open Database"}, "ground_state": {"method": "r²SCAN", "program": "dft", "energy_above_hull_meV_per_atom": 0, "magnetic_order": "none"}, "notes_on_the_results": {"notes": ["The conductivity isn't settled, since the calculation gives its phonons a mean width of 11.3% of their frequencies, which is too wide for the method, whose limit is 8%. That width may be the method's error, since the crystal has stiff bonds, with phonons up to 3602 cm⁻¹, and where such bonds swing, as in a molecular ion, this method can overstate four-phonon scattering. Without four-phonon scattering, whose calculated rates are unsure once they are so high, the mean width would be 5.3%. The fitted force constants give no imaginary phonon.", "The solution itself came to 1.83 W/(m K), as a mean over directions. That and the figures below may be far off, and count as no values. In our tests, crystals that were too anharmonic mostly came out at 0.4 to 0.9 times their measured conductivities, but CuI at 4 times. The force constants were fitted to the forces in 142 randomly displaced supercells, with Born charges found by perturbation theory with r²SCAN.", "By direction, the solution came to 1.90 W/(m K) along a, 2.02 along b and 1.80 along c, and its principal values are 1.29, 2.00 and 2.21. The lowest lies 36° from the normal to a and b.", "The heat capacity is 3.12 MJ/(m³ K). In displacements as large as classical thermal motion's, the cubic forces are 25% of the harmonic ones. The strongest bonds set that figure, which says little of a loosely held atom. Over all the modes, most of which carry little heat, the phonons' widths are on average 11.3% of their frequencies, and would be 5.3% without four-phonon scattering. Four-phonon collisions make 21% of the scattering of those that carry the heat.", "Half of the heat is carried by phonons below 47 cm⁻¹, and nine tenths below 156, in a spectrum that reaches 3602 and whose widest gap runs from 974 to 3589. Half is carried by free paths of over 10 nm, in modes that hold 0.48% of the heat capacity. Half is carried by phonons that are faster than 2.4 km/s, and half by those that live longer than 3.7 ps. These medians follow whichever modes still carry the heat, so more scattering can raise them.", "By frequency, in steps of 50 cm⁻¹ from zero, the shares of the heat are 54, 27, 8, 3, 2 and 1%, with 5% above 300. By branch, counted from the lowest at each wavevector, the first 6 carry 30, 27, 21, 3, 2 and 1%, and the other 48 together 16%.", "These are the 8 modes with the largest shares of the heat on this mesh of 441 wavevectors, each with its number of equivalent wavevectors, its frequency, speed and lifetime, and their joint share: branch 1 at q = (0, 1/7, 0), ×2, 20 cm⁻¹, 2.6 km/s, 37 ps, 4.2%; branch 3 at q = (1/9, 0, 0), ×2, 32 cm⁻¹, 4.8 km/s, 13 ps, 3.9%; branch 2 at q = (1/9, 0, 0), ×2, 19 cm⁻¹, 2.8 km/s, 37 ps, 3.6%; branch 2 at q = (0, 1/7, 0), ×2, 27 cm⁻¹, 3.1 km/s, 22 ps, 3.4%; branch 1 at q = (1/9, 0, 0), ×2, 15 cm⁻¹, 2.6 km/s, 33 ps, 2.8%; branch 1 at q = (0, 0, 1/7), ×2, 15 cm⁻¹, 2.1 km/s, 36 ps, 2.2%; branch 2 at q = (0, 0, 1/7), ×2, 22 cm⁻¹, 2.8 km/s, 20 ps, 2.2%; branch 2 at q = (1/9, 0, 1/7), ×2, 29 cm⁻¹, 3.2 km/s, 12 ps, 1.6%. The modes nearest Γ also stand for the longer waves that the mesh misses, so their shares, and those of the lowest frequencies, depend on the mesh. The four-phonon rates are sampled at random, so the lifetime and share of a mode that is scattered mostly that way can be far off.", "It would be 19% higher without four-phonon scattering, the same with one isotope of each element, and the same by relaxation times. Tunnelling between modes gives 39% of it, or 0.71 W/(m K), which is left out of the shares of the heat above. Our own correction for the longest sound waves, which phono3py's mesh samples poorly, gives 10% of the conductivity. In grains of 100 nm, whose walls scatter every phonon, it is 1.62 W/(m K), or 89% as much. That includes 0.71 W/(m K) of tunnelling, which was calculated again with the walls' scattering added to the modes' widths. Of the heat in those grains, tunnelling aside, half is carried below 53 cm⁻¹ and nine tenths below 180, and the lowest three branches carry 72%. With tunnelling, the conductivity within such a grain is 1.65 W/(m K) along a, 1.79 along b and 1.65 along c. Tunnelling isn't calculated again for the mean values without four-phonon scattering and with one isotope of each element, but is held at 0.71 W/(m K).", "By the fitted force constants, the lowest optical mode at Γ is 85 cm⁻¹, with 65% of its kinetic energy on Zn (51% on Zn2 and 15% on Zn1) and 27% on O (11% on O2); and the lowest mode of the waves that double the cell, at q = (0, 0, 1/2), is 39 cm⁻¹, with 55% of its kinetic energy on Zn (38% on Zn2 and 17% on Zn1), 25% on O and 19% on As. Under 40 cm⁻¹ the fit can be off by tens of cm⁻¹, and can hide a weak instability. A mode can be low because its atoms are heavy, so these shares needn't show which atom is held most loosely.", "At 600 K its phonons are strongly damped. Heat then also shifts their frequencies, which is left out, and can change the value by a third or more. The widths and the four-phonon share may be too high, and the conductivity too low, since the crystal has stiff bonds, with phonons up to 3602 cm⁻¹, and where such bonds swing, as in a molecular ion, this method can overstate four-phonon scattering. Hydrogen's zero-point motion is large, and its effect on the force constants is left out. In our test, r²SCAN gave LiH 1.5 times its measured conductivity, and NaH 3 times a pressed pellet's.", "A separate calculation of its harmonic spectrum, by frozen waves, found no imaginary mode at its own wavevectors."]}, "run_times": {"this_property": ["Drawing of randomly displaced supercells: 2 s on 4 vCPUs (AMD EPYC).", "r²SCAN single point, 100 runs: from 7 s (72 atoms, 6 k-points) to 18 s (90 atoms, 6 k-points) on 16 vCPUs (AMD EPYC), summing to 17 min.", "r²SCAN single point, 46 runs: from 13 s (54 atoms, 4 k-points) to 25 s (54 atoms, 2×2×2 k-mesh) on 4 vCPUs (AMD EPYC), summing to 15 min.", "r²SCAN DFPT permittivity and Born charges with their ground state (18 atoms, 48 k-points, further k-points of its own for the field's response): 24 s on 16 vCPUs (AMD EPYC).", "phono3py and FourPhonon, phonon Boltzmann transport with three-phonon scattering and randomly sampled four-phonon processes, after a fit of force constants to given forces (18 atoms, 441 three-phonon q-points): 18 min on 16 vCPUs (Intel Xeon).", "Together these used 11 vCPU-hours."]}}